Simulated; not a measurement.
{"formula": "BaTaP", "space_group": "P4/nmm", "property": "plasma frequency and Fermi velocity", "method": {"name": "r²SCAN+rVV10", "program": "The DFT code and BoltzTraP2 26.3.1", "known_error": "In our tests on 28 metals, its plasma frequencies missed the measured ones by 13% in the median and were mostly too high, most of all in the magnets Fe and FeSn, at 1.7 and 2.6 times the measured."}, "notes": ["BoltzTraP2 interpolated the bands from 1944 irreducible k-points. The sums over the Fermi surface are at 300 K, without spin–orbit coupling. The plasma frequency is Drude's, unscreened. All electrons are taken to have one mean free path λ, which isn't calculated. Correlations that make electrons heavier are left out."], "values": {"plasma_frequency_eV": 2.51, "rms_fermi_velocity_1e5_m_per_s": 4.86, "resistivity_times_mean_free_path_1e-16_ohm_m2": 41.6, "lowest_plasma_frequency_eV": 1.34, "highest_plasma_frequency_eV": 2.92, "resistivity_times_mean_free_path_along_best_axis_1e-16_ohm_m2": 32.2, "resistivity_times_mean_free_path_along_worst_axis_1e-16_ohm_m2": 100}, "structure": {"origin_choice": 2, "cell": {"a": 3.958, "c": 10.903}, "sites": [["Ba", "2c", 0.25, 0.25, 0.2995], ["Ta", "2a", 0.75, 0.25, 0], ["P", "2c", 0.25, 0.25, 0.8455]], "relaxed_in": "r²SCAN+rVV10", "starting_structure": "a calculated one from the Alexandria database"}, "ground_state": {"method": "r²SCAN+rVV10", "program": "dft", "energy_above_hull_meV_per_atom": 131, "magnetic_order": "none"}, "notes_on_the_results": {"notes": ["The plasma frequency is 2.92 eV in the ab plane and 1.34 along c, with a root mean square of 2.51. On their own k-mesh, these sums have 0.29 states per eV and atom at the Fermi level.", "The resistivity times λ is 32.2 × 10⁻¹⁶ Ω m² in the ab plane and 100 along c, with a harmonic mean of 41.6."]}, "run_times": {"this_property": ["r²SCAN+rVV10 single point with band energies (6 atoms, 256 k-points, bands at 56 k-points): 16 s on 4 vCPUs (Intel Xeon).", "r²SCAN+rVV10 single point with band energies, 8 runs (6 atoms, 256 k-points): from 6 s (bands at 320 k-points) to 36 s (bands at 1,944 k-points) on 16 vCPUs, summing to 1.9 min.", "BoltzTraP2, band interpolation and Boltzmann transport, 5 runs (6 atoms, 4 bands): from 4 s (56 irreducible k-points) to 36 s (1,944 irreducible k-points) on 4 vCPUs (AMD EPYC), summing to 59 s.", "Together these used 35 vCPU-minutes."]}}